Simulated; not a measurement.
{"series": "Binding of C₂O₄²⁻, to give Bi(III) with n × oxalate, at a net charge of +3 − 2n", "what_changes": "the number of ligands, n", "about": "These values are gathered from the members' own records, and the series may have further members that aren't given here. A pair of members is compared in the methods that have both. The methods disagree on it if two put it in opposite orders, each by more than any stated margin, and it's otherwise too close to tell if one is within that margin. Signs are counted likewise. A percentage is null where the mean size is within the margin. Agreement between methods doesn't show that they're right.", "quantities": [{"quantity": "log₁₀ K of binding, with 12 outer waters", "methods_and_checks": ["Single points in def2-TZVPD and SMD water, with any CCSD(T) in a local approximation (DLPNO) and near its basis limit, on B3LYP-D4's structures and vibrations of the lowest forms that a learned potential proposed, at 25 °C. Any CCSD(T) has ωB97M-V's outer waters. All methods share their arrangements, which scatter by about 6 kJ/mol a solute, so small differences between members may be chance. Against 553 binding constants that were measured, or follow from measured constants, ωB97M-V's values with 12 outer waters were 2.5 powers of ten off on average (50% of their mean size), with a mean error of +1.8. The other methods' average misses were: PBE0-D3(BJ) 3.3, r²SCAN-D4 2.9, CCSD(T) 2.5 (on 131). Between like-charged cases that differ only in the ion or the ligand, the 2741 changes were off by 67% of their measured mean size, and 92% of the 1754 of a power of ten or more had the right sign. Within one oxidation state, the 2708 changes were off by 67% of their measured mean size, and 92% of the 1736 of a power of ten or more had the right sign. The check of ωB97M-V, whose marks were 2 powers of ten, 50% and 85%, was missed."], "members": [{"member": "n = 1", "note": "[Bi(H₂O)₈]³⁺ + C₂O₄²⁻ ⇌ [Bi(C₂O₄)(H₂O)₆]⁺ + 2 H₂O.", "ωB97M-V": 12.9, "PBE0-D3(BJ)": 13.6, "r²SCAN-D4": 13.0, "CCSD(T)": 17.0}, {"member": "n = 2", "note": "[Bi(C₂O₄)(H₂O)₆]⁺ + C₂O₄²⁻ ⇌ [Bi(C₂O₄)₂(H₂O)₄]⁻ + 2 H₂O.", "ωB97M-V": 5.3, "PBE0-D3(BJ)": 5.2, "r²SCAN-D4": 4.5}], "agreement": {"margin": 0.5, "all methods": {"on_each_member's_sign": {"agree": 2, "disagree": 0}, "on_each_pair's_order": {"agree": 1, "disagree": 0}}, "PBE0-D3(BJ) against ωB97M-V": {"on_each_member's_sign": {"agree": 2, "disagree": 0}, "on_each_pair's_order": {"agree": 1, "disagree": 0}, "mean_difference": 0.3, "mean_absolute_difference_as_percent_of_the_mean_size": 4.4, "mean_absolute_difference_in_changes_between_members_as_percent_of_their_mean_size": 10.5}, "r²SCAN-D4 against ωB97M-V": {"on_each_member's_sign": {"agree": 2, "disagree": 0}, "on_each_pair's_order": {"agree": 1, "disagree": 0}, "mean_difference": -0.35, "mean_absolute_difference_as_percent_of_the_mean_size": 4.9, "mean_absolute_difference_in_changes_between_members_as_percent_of_their_mean_size": 11.8}}}, {"quantity": "log₁₀ K of binding, with no outer waters", "methods_and_checks": ["Single points in def2-TZVPD and SMD water, with any CCSD(T) in a local approximation (DLPNO) and near its basis limit, on B3LYP-D4's structures and vibrations of the lowest forms that a learned potential proposed, at 25 °C. Each species' form was chosen by ωB97M-V, allowing for outer waters, and so needn't be its lowest without them, or in another method. Against 553 binding constants that were measured, or follow from measured constants, ωB97M-V's values with no outer waters were 9.3 powers of ten off on average (185% of their mean size), with a mean error of +9.3. The other methods' average misses were: PBE0-D3(BJ) 10.0, r²SCAN-D4 10.1, LC-ωPBE-D3(BJ) 10.4, CCSD(T) 9.1 (on 188). Between like-charged cases that differ only in the ion or the ligand, the 2741 changes were off by 121% of their measured mean size, and 93% of the 1754 of a power of ten or more had the right sign. Within one oxidation state, the 2708 changes were off by 120% of their measured mean size, and 93% of the 1736 of a power of ten or more had the right sign. The check of ωB97M-V, whose marks were 2 powers of ten, 50% and 85%, was missed."], "members": [{"member": "n = 1", "note": "[Bi(H₂O)₈]³⁺ + C₂O₄²⁻ ⇌ [Bi(C₂O₄)(H₂O)₆]⁺ + 2 H₂O.", "ωB97M-V": 20.1, "PBE0-D3(BJ)": 19.7, "r²SCAN-D4": 19.9, "LC-ωPBE-D3(BJ)": 20.3, "CCSD(T)": 24.2}, {"member": "n = 2", "note": "[Bi(C₂O₄)(H₂O)₆]⁺ + C₂O₄²⁻ ⇌ [Bi(C₂O₄)₂(H₂O)₃]⁻ + 3 H₂O.", "ωB97M-V": 15.9, "PBE0-D3(BJ)": 15.7, "r²SCAN-D4": 15.4, "LC-ωPBE-D3(BJ)": 16.6, "CCSD(T)": 18.0}], "agreement": {"margin": 0.5, "all methods": {"on_each_member's_sign": {"agree": 2, "disagree": 0}, "on_each_pair's_order": {"agree": 1, "disagree": 0}}, "PBE0-D3(BJ) against ωB97M-V": {"on_each_member's_sign": {"agree": 2, "disagree": 0}, "on_each_pair's_order": {"agree": 1, "disagree": 0}, "mean_difference": -0.3, "mean_absolute_difference_as_percent_of_the_mean_size": 1.7, "mean_absolute_difference_in_changes_between_members_as_percent_of_their_mean_size": 4.8}, "r²SCAN-D4 against ωB97M-V": {"on_each_member's_sign": {"agree": 2, "disagree": 0}, "on_each_pair's_order": {"agree": 1, "disagree": 0}, "mean_difference": -0.35, "mean_absolute_difference_as_percent_of_the_mean_size": 1.9, "mean_absolute_difference_in_changes_between_members_as_percent_of_their_mean_size": 7.1}, "LC-ωPBE-D3(BJ) against ωB97M-V": {"on_each_member's_sign": {"agree": 2, "disagree": 0}, "on_each_pair's_order": {"agree": 1, "disagree": 0}, "mean_difference": 0.45, "mean_absolute_difference_as_percent_of_the_mean_size": 2.5, "mean_absolute_difference_in_changes_between_members_as_percent_of_their_mean_size": 11.9}, "CCSD(T) against ωB97M-V": {"on_each_member's_sign": {"agree": 2, "disagree": 0}, "on_each_pair's_order": {"agree": 1, "disagree": 0}, "mean_difference": 3.1, "mean_absolute_difference_as_percent_of_the_mean_size": 17.2, "mean_absolute_difference_in_changes_between_members_as_percent_of_their_mean_size": 47.6}}}, {"quantity": "the product's shortest bond from the centre to that ligand, in Å", "methods_and_checks": ["B3LYP-D4 in C-PCM water, with no outer waters. Each species' form was chosen by ωB97M-V, allowing for outer waters, and so needn't be its lowest without them, or in another method."], "members": [{"member": "n = 1", "note": "In [Bi(C₂O₄)(H₂O)₆]⁺.", "B3LYP-D4": 2.321}, {"member": "n = 2", "note": "In [Bi(C₂O₄)₂(H₂O)₃]⁻.", "B3LYP-D4": 2.28}]}]}